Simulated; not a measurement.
{"formula": "YScGa4", "space_group": "F-43m", "property": "electric field gradients and quadrupole couplings", "method": {"name": "r²SCAN", "program": "dft", "known_error": "In our tests on 74 crystals, 83 quadrupole couplings of various elements lay typically 10% from the measured ones, and within 25% four times in five, though small ones can be far off."}, "notes": ["The gradients are for atoms at rest. Vzz is the tensor's principal value of largest size. A coupling is the size of eQVzz/h, for the isotope's tabulated quadrupole moment Q (Stone, IAEA, INDC(NDS)-0833, 2021)."], "values": {"sites": {"Y": {"Vzz_1e21_V_per_m2": 0.0}, "Sc": {"Vzz_1e21_V_per_m2": 0.0}, "Ga": {"Vzz_1e21_V_per_m2": 4.73, "asymmetry": 0.0, "Vzz_axis": "along ⟨111⟩", "isotope": "69Ga", "quadrupole_coupling_size_MHz": 19.6, "highest_NQR_line_MHz": 9.79}}}, "structure": {"cell": {"a": 7.607}, "sites": [["Y", "4a", 0, 0, 0], ["Sc", "4c", 0.25, 0.25, 0.25], ["Ga", "16e", 0.6247, 0.6247, 0.6247]], "relaxed_in": "r²SCAN", "starting_structure": "a calculated one from the Alexandria database"}, "ground_state": {"method": "r²SCAN", "program": "dft", "energy_above_hull_meV_per_atom": 118, "magnetic_order": "none"}, "notes_on_the_results": {"notes": ["Among the atoms of Ga, Vzz lies along 4 different directions.", "By Löwdin's projections, Ga's p orbital along the axis of Vzz holds 0.64 electrons, and the two across it 0.84 each on average. These counts move charge from anions to cations, so they compare only between sites with like neighbours, and to about 0.03 electron. In our tests an imbalance of under 0.2 electron followed the gradient poorly."]}, "run_times": {"this_property": ["r²SCAN single point with electric field gradients, 2 runs (6 atoms): 18 s (12×12×12 k-mesh) and 28 s (15×15×15 k-mesh) on 4 vCPUs (Intel Xeon).", "r²SCAN single point (6 atoms, 9×9×9 k-mesh): 16 s on 4 vCPUs (Intel Xeon).", "Together these used 4.1 vCPU-minutes."]}}